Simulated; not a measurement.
{"formula": "Pr2NiO4", "space_group": "I4/mmm", "property": "orbital make-up of the electronic states", "method": {"name": "r²SCAN+U (U = 2.4 eV on Ni), with Löwdin's projections of the states", "program": "our DFT code", "known_error": "In our tests on eleven compounds of Cr to Ni, VASP's U, which acts on other orbitals than our DFT code's, gave the d states 1 to 9 points more of the valence edge, in one made the lowest empty state another band's, and moved the d states' centre up by up to 0.4 eV and the anion's p down by up to 0.6 in the five where those were compared, while another choice of orbitals often changes a share by 10 to 60% of itself."}, "notes": ["Our DFT code projects the states on free atoms' orbitals, made orthogonal by Löwdin's method, and our own script averages over energy, so counts and shares are approximate.", "A shell's centre is the mean energy of the middle 80% of its filled states, over all its element's atoms, and its marks are the means around their 10% and 90% points. Its count includes its share of the bonds, so a formally empty shell has one too.", "What a shell has below the lowest energy that is counted, as in the 2s bands of N, O and F, is left out, so its count can be short.", "Energies are from the valence-band top, and states are counted down to −12 eV. A shell may have gaps between its marks, so its centre is a mean and needn't be a level. Weight in a distant band can pull a mark far out, and the centre too.", "The U lowers the filled states of the shell that it acts on and raises the empty ones, so these figures depend on its size.", "The shares of the highest filled and the lowest empty state are means over any states that are degenerate with them. Those within 0.3 eV can differ, since a flatter band nearby can outweigh that state.", "The rest of the states lies in shells that aren't named, such as most elements' outer s, or in no orbital, as between the atoms. Most metals' empty p shells aren't projected on, so their neighbours' counts and shares take in part of that weight.", "The d shell of Pr is wide enough to take in part of the neighbours' states, so its weight in the filled states can be too high.", "The remaining notes are on the crystal's structure and ground state.", "A real form can lie above another if it is made at high pressure or temperature. DFT can also misrank two forms, as r²SCAN puts rutile above anatase, and hcp Co above bcc.", "Pr is calculated as trivalent, with its 4f electrons held in the core, so their moment and levels are left out. Its PAW file is pslibrary's, regenerated with an added f projector that was set by agreement with VASP.", "Pr's filled 4f level can really lie above the anions' bands, and narrow the gap greatly.", "In our tests on oxides of divalent Mn or Ni, the gap in r²SCAN with a U was mostly too narrow, by up to 1.8 eV.", "r²SCAN+U can choose the wrong magnetic order, or give one to a crystal that really has none."], "caution": "The crystal's structure or ground state is in some doubt; see the notes after the results.", "structure": {"cell": {"a": 3.849, "c": 12.441}, "sites": [["Pr", "4e", 0, 0, 0.3645], ["Ni", "2a", 0, 0, 0], ["O", "4c", 0, 0.5, 0], ["O", "4e", 0, 0, 0.1767]], "relaxed_in": "r²SCAN+U (U = 2.4 eV on Ni)", "starting_structure": "a calculated one from the Materials Project"}, "values": {"filled_shells": {"Pr 5d": {"electrons_per_atom": 1.3, "centre_eV": -3.7, "lower_mark_eV": -5.4, "upper_mark_eV": -1.9}, "Ni 3d": {"electrons_per_atom": 8.2, "centre_eV": -2.9, "lower_mark_eV": -5.6, "upper_mark_eV": -0.9}, "O 2p": {"electrons_per_atom": 5.0, "centre_eV": -3.25, "lower_mark_eV": -5.4, "upper_mark_eV": -1.4}}, "shares_within_0.3_eV_of_the_valence_band_top_percent": {"O 2p": 57, "Ni 3d": 38, "the rest": 4}, "shares_within_0.3_eV_of_the_conduction_band_bottom_percent": {"Pr 5d": 91, "O 2p": 2, "the rest": 7}, "shares_of_the_highest_filled_state_percent": {"O 2p": 62, "Ni 3d": 35, "the rest": 3}, "shares_of_the_lowest_empty_state_percent": {"Pr 5d": 92, "the rest": 7}}, "ground_state": {"method": "r²SCAN+U", "program": "our DFT code", "energy_above_hull_meV_per_atom": 21, "magnetic_order_without_4f_moments": "antiferromagnetic"}, "notes_on_the_results": {"notes": ["The remaining notes are on the crystal's structure and ground state.", "Another structure of this formula, a measured one (COD 1006010) in space group Cmce, lies 8 meV per atom below the crystal."]}, "run_times": {"this_property": ["Our DFT code, r²SCAN+U single point with density of states (14 atoms, 5×5×5 k-mesh, 1,210-point k-mesh for the density of states, spin-polarised): 29 s on 16 vCPUs (AMD EPYC)."]}}